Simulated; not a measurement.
{"material": "amorphous B₇₀Si₃₀ oxide", "nominal_atomic_percent": {"B": 26.42, "O": 62.26, "Si": 11.32}, "how_its_cells_were_made": "The learned potential PET-MAD-S 1.6 cooled 6 melts of about 98 atoms (starting temperature 4200 to 4500 K) at 120 K/ps, with its pressure corrected to DFT's, to 45% of their starting temperature, and then to 300 K in a few ps. VASP, in r²SCAN+rVV10 without spin, then relaxed each glass's atoms and volume at 0 K. Springs kept the hot anions from pairing. So fast a quench leaves more disorder than a real glass has, and the composition may really crystallise or unmix.", "cell": "Number 1 of 6. One cell's values scatter about the glass's.", "atoms_in_the_cell": {"B": 26, "O": 61, "Si": 11}, "structure": {"method": "A learned potential's quench, last relaxed in r²SCAN+rVV10 by our DFT code.", "cubic_cell_side_angstrom": 10.907, "positions_angstrom": {"B": [[9.75, 2.58, 8.7], [7.82, 3.84, 0.81], [7.78, 10.0, 9.55], [7.41, 7.65, 3.13], [8.2, 10.71, 2.19], [6.93, 4.5, 5.97], [4.57, 9.97, 6.54], [4.87, 7.13, 9.67], [5.15, 3.45, 9.22], [0.7, 4.18, 9.59], [6.84, 9.81, 7.2], [5.64, 10.71, 1.81], [6.28, 5.41, 10.58], [6.1, 6.6, 4.95], [2.5, 1.43, 3.04], [0.35, 7.83, 0.39], [3.3, 9.77, 4.44], [4.19, 8.65, 2.29], [0.89, 3.05, 2.91], [1.25, 10.07, 5.68], [8.49, 2.98, 5.0], [9.3, 3.63, 2.81], [0.58, 9.21, 9.31], [5.2, 2.81, 6.08], [3.9, 1.42, 1.09], [8.97, 0.64, 4.44]], "O": [[9.36, 10.35, 5.03], [3.85, 3.63, 8.8], [2.01, 10.11, 4.52], [9.24, 9.89, 1.78], [3.64, 2.67, 0.55], [7.52, 0.36, 9.94], [9.0, 3.84, 1.52], [7.35, 2.65, 0.34], [0.43, 6.31, 6.76], [6.26, 7.13, 3.7], [1.34, 6.93, 0.65], [5.68, 4.05, 6.37], [5.81, 6.68, 10.56], [5.08, 0.84, 0.93], [8.38, 8.15, 3.95], [2.86, 0.87, 1.86], [0.93, 8.82, 6.09], [5.22, 7.32, 8.35], [3.47, 1.76, 3.96], [10.6, 3.58, 3.23], [7.12, 9.32, 5.95], [9.39, 8.04, 6.36], [9.07, 1.76, 5.22], [1.24, 3.57, 10.67], [2.04, 4.09, 6.9], [5.79, 2.24, 9.11], [10.32, 1.45, 8.17], [5.0, 6.89, 5.7], [0.67, 9.0, 10.64], [4.03, 2.34, 6.57], [3.27, 5.21, 0.59], [3.92, 8.94, 3.65], [4.94, 9.44, 1.55], [7.99, 3.65, 6.08], [8.32, 3.54, 3.76], [0.06, 8.23, 8.51], [5.55, 0.21, 3.22], [5.82, 1.98, 5.18], [4.22, 10.62, 5.34], [8.2, 9.0, 10.37], [1.3, 5.31, 9.07], [7.07, 5.74, 5.43], [10.49, 3.7, 8.98], [3.59, 7.39, 10.08], [2.05, 1.79, 8.19], [9.99, 7.58, 0.79], [5.83, 4.54, 9.63], [0.97, 0.31, 6.33], [1.2, 1.78, 3.32], [5.58, 10.39, 7.33], [7.58, 7.74, 1.79], [1.86, 3.77, 2.25], [8.41, 2.61, 8.9], [8.43, 0.72, 3.2], [3.6, 7.5, 1.85], [7.7, 9.68, 8.21], [7.21, 5.04, 0.6], [3.8, 8.89, 6.76], [1.03, 10.4, 8.83], [2.93, 6.51, 7.33], [7.04, 10.53, 1.55]], "Si": [[4.85, 1.01, 4.33], [4.25, 7.34, 7.05], [2.97, 2.97, 7.63], [10.87, 7.85, 6.94], [8.59, 8.96, 5.32], [0.84, 0.77, 7.88], [2.95, 6.79, 0.57], [2.5, 3.81, 0.77], [7.25, 1.94, 9.8], [8.71, 8.58, 0.95], [1.65, 5.55, 7.5]]}}, "density": {"method": "The volume that VASP's r²SCAN+rVV10 gave after the learned potential's quench.", "known_error": "It was 4% from the measured density (root mean square) in 45 oxide glasses and dense films.", "g_per_cm3": 2.0}, "thermal_conductivity": {"method": "Calculated by the harmonic theory of Allen and Feldman, in r²SCAN+rVV10 without spin, by our plane-wave PAW DFT code. That relaxed the cell's atoms again at its volume, to 0.003 eV/Å, and found its force constants by perturbation theory, at 500 eV and Γ. They were interpolated to 4×4×4 wavevectors, with the long-ranged forces of the Born charges. A mode's diffusivity sums its couplings to the others by the heat flux, and we gave that sum's delta function a Gaussian's standard deviation of 2 meV, which is four spacings of the lower half of the modes. The modes have Bose–Einstein statistics, and the structure is frozen at every temperature. Anharmonicity, the long free paths of sound waves, any electrons' heat and a film's interfaces are left out.", "known_error": "It usually reads low, and it failed its check on films. For about 55 bulk oxide glasses at room temperature, it gave a median 0.8 of the measured value, and 0.65 to 1.1 for eight in ten. About a quarter of those were measured as diffusivities, which we multiplied by our own heat capacities. For 19 oxide and nitride films the median was 0.8 too, but that range was 0.5 to 1.6, and it predicted the changes between one laboratory's films no better than assuming none. In–Zn and In–Ga–Zn oxides read 0.45 to 0.75, and no oxide of Hf or Zr could be checked. Other temperatures are nearly unchecked, and the cold values can be much lower still, as Si₃N₄'s was at 100 K.", "at_300_k_w_per_m_k": 0.627, "along_x_y_and_z_at_300_k_w_per_m_k": [0.637, 0.671, 0.574], "by_temperature_w_per_m_k": {"100 K": 0.301, "150 K": 0.411, "200 K": 0.498, "250 K": 0.569, "300 K": 0.627, "400 K": 0.717, "500 K": 0.782, "600 K": 0.829}}, "dielectric_response": {"method": "Perturbation theory in r²SCAN+rVV10 by our DFT code, on a shifted 2×2×2 mesh, with the ions' part from the harmonic modes at Γ. One soft mode can dominate that part in a cell.", "known_error": "These weren't themselves checked against measurements. In 356 oxide cells both constants were a median 2% above those of a method in VASP, whose static constant erred by about 25% against measured oxides. That one was 1.6 to 1.8 times too high for five of nine films with much La or Zr, and only 0.4 to 0.6 of the four highest measured constants, those of Nb₂O₅, SrTa₂O₆, LaLuO₃ and a bismuth borate.", "electronic_dielectric_constant": 2.16, "static_dielectric_constant": 3.59, "mean_born_charges_e": {"B": 2.25, "O": -1.55, "Si": 3.3}}, "run_times": ["r²SCAN+rVV10 relaxation, perturbation theory with a field and Allen–Feldman sums in our DFT code (98 atoms): 664 s on 16 vCPUs (AMD EPYC)."]}